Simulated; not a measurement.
{"formula": "GdMnO3", "space_group": "Pnma", "property": "the elastic constants, and the bulk, shear and Young's moduli, in a hybrid", "method": {"name": "small strains in a hybrid, starting from the crystal as relaxed in HSEsol", "program": "dft", "run_in": "HSEsol", "as_run": ["The DFT code strained the relaxed crystal in HSEsol. Its stresses aren't corrected for its coarse k-mesh, since we make no such correction for a magnetic insulator."], "in_general": "The crystal is strained slightly along each independent direction, in the hybrid that relaxed it and its own magnetic order. Each cell's atoms are relaxed on a coarse k-mesh, and r²SCAN's change of stress on a fine one corrects for that, except in a magnetic or correlated insulator, or where a strain nearly closes r²SCAN's gap. The moduli are Hill's means at 0 K. The DFT code relaxes the crystal and each strained cell's atoms, and gives the stresses. Our own scripts combine them and fit the constants."}, "notes": ["The DFT code strained the relaxed crystal in HSEsol. Its stresses aren't corrected for its coarse k-mesh, since we make no such correction for a magnetic insulator."], "values": {"bulk_modulus_in_GPa": 177, "shear_modulus_in_GPa": 84, "Young's_modulus_in_GPa": 218}, "structure": {"cell": {"a": 5.838, "b": 7.332, "c": 5.278}, "sites": [["Gd", "4c", 0.0824, 0.25, 0.4832], ["Mn", "4a", 0, 0, 0], ["O", "4c", 0.4678, 0.25, 0.6044], ["O", "8d", 0.173, 0.5504, 0.7068]], "relaxed_in": "HSEsol", "starting_structure": "a measured one from the Crystallography Open Database"}, "notes_on_the_results": {"notes": ["Elastic constants in GPa (atoms relaxed under strains of about 1%, x along a and y in the plane of a and b): C₁₁ = 220, C₁₂ = 148, C₁₃ = 114, C₂₂ = 338, C₂₃ = 137, C₃₃ = 277, C₄₄ = 98.6, C₅₅ = 83.0, C₆₆ = 103.", "A polycrystal, by Hill's mean: bulk modulus 177 GPa, shear modulus 84.0 GPa, Young's modulus 218 GPa, Poisson's ratio 0.30."]}, "run_times": {"this_calculation": ["HSEsol relaxation in a fixed cell for the elastic constants, 7 runs (20 atoms, 32 k-points, spin-polarised): from 5.3 min (3 steps) to 15 min (6 steps) on 16 vCPUs, summing to 77 min."]}}